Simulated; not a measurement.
{"formula": "BaGa2Si2", "space_group": "Pnma", "property": "optical response and colour of a metal", "method": {"name": "r²SCAN", "program": "dft", "known_error": "In our tests on 21 metals, its reflectance near 633 nm missed the measured one by 4 percentage points in the median, but by 19 to 28 in copper, TiN and AuAl₂, and in an earlier test by 38 in VN."}, "notes": ["The spectrum is that of independent particles, without local fields or spin–orbit coupling. The free electrons' damping isn't calculated, but taken as 0.1 eV. The transitions between bands are smeared by 0.1 eV, and their lifetimes, which would smooth peaks and dips, are left out.", "A reflectance is a flat surface's at normal incidence, and the colour is that of its mirror reflection in daylight. They and ε are means over polarisations. The film is free-standing and has that mean ε, and the sunlight is AM1.5G. The sphere is far smaller than the wavelength, and a value for a range is a mean over photon energy.", "The lowest plasmon is taken as the first energy at which ε₁ rises through zero with an ε₂ under 2, or under 5 if that zero is sharp. The strongest peak of energy loss can lie far higher. Over 8 eV ε₁ often grazes zero, so the plasmon can be many eV wide, and another zero could have counted. Its energy hasn't been tested against measurement."], "structure": {"cell": {"a": 9.992, "b": 4.26, "c": 10.722}, "sites": [["Ba", "4c", 0.2485, 0.25, 0.1676], ["Ga", "4c", 0.0379, 0.25, 0.8679], ["Ga", "4c", 0.1157, 0.25, 0.4493], ["Si", "4c", 0.3696, 0.25, 0.4535], ["Si", "4c", 0.4722, 0.25, 0.8551]], "relaxed_in": "r²SCAN", "starting_structure": "a guess, made by putting other elements into another crystal's structure, and relaxing or resizing it with learned potentials"}, "values": {"unscreened_plasma_energy_of_free_electrons_eV": 1.67, "least_unscreened_plasma_energy_over_polarisations_eV": 1.06, "polarisation_of_plasmon_and_onset": "along b", "lowest_plasmon_eV": 12.48, "interband_onset_eV": null, "reflectance_percent": {"450 nm": 57, "550 nm": 56, "633 nm": 51, "650 nm": 50}, "permittivity_at_633_nm": {"ε1": 26, "ε2": 20}, "interband_ε2": {"0.5 eV": 19, "0.75 eV": 11, "1 eV": 9.2, "1.25 eV": 11, "1.5 eV": 12, "2 eV": 22, "3 eV": 25, "5 eV": 8.0}, "colour_CIELAB": {"L*": 79, "a*": -1, "b*": -2, "C*": 2}, "sunlight_absorbed_by_an_opaque_piece_percent": 51, "daylight_through_a_10_nm_film_percent": 14, "width_of_hyperbolic_range_eV": 0.0, "absorption_of_a_small_sphere_in_water_um2_per_um3": {"400 to 700 nm": 7.4, "700 to 1350 nm": 2.4}, "mean_interband_ε2_from_800_to_2500_nm": 11}, "ground_state": {"method": "r²SCAN", "program": "dft", "energy_above_hull_meV_per_atom": 7, "magnetic_order": "none"}, "notes_on_the_results": {"notes": ["The free electrons' plasma energy is 1.67 eV (1.4 along a, 2.3 along b and 1.1 along c). The plasmon is given for light polarised along b, where the crystal conducts best. That polarisation's ε₁ first rises through zero at 0.64 eV, but with an ε₂ of 17 that is too damped to count as a plasmon. The lowest zero that is sharp, or has little loss, is the plasmon at 12.48 eV.", "Up to 8 eV, the mean ε₂ of the transitions between bands has a local peak of 30 at 2.3 eV. For light polarised along b, the ε₂ of the transitions between bands is already over 1 at 0.3 eV, the lowest energy that is looked at, so no onset is given. A clear window, in which it stays under 1 just above the plasmon, is looked for only where the plasmon lies under 5 eV.", "At 633 nm, depending on the polarisation, it reflects 52% along a, 48% along b and 53% along c, a contrast of 5 points.", "The absorption of a small sphere of it in water has no strong, clear peak between 0.5 and 5 eV, but rises to 57 μm² per μm³ by 5 eV. The sphere's plasmon needs ε₁ near −3.5 and a small ε₂.", "From 0.3 eV, the lowest energy that is looked at, to 0.63 eV, ε₁ is negative for one polarisation and positive for another, and that is the widest of several such stretches. But to count as hyperbolic it has to be larger in size than ε₂ in both, and no such range is 0.05 eV wide. Within that stretch it comes nearest at 0.30 eV, where ε is 9.7 + 25i along a, −17 + 51i along b and 21 + 14i along c."]}, "run_times": {"this_property": ["r²SCAN single point with independent-particle optics (20 atoms, 126 k-points, 63-point k-mesh for the optics, 237 bands, k·p interpolation between the k-points): 53 s on 16 vCPUs (Intel Xeon)."]}}